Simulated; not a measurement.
{"formula": "RbAlF4", "space_group": "Pmmn", "property": "lattice thermal conductivity", "of": {"temperature_K": 300}, "method": {"name": "the phonons' Boltzmann equation with three-phonon, four-phonon and isotope scattering, and wave-like tunnelling between branches, on forces from r²SCAN", "program": "The DFT code, phono3py 4.13 and FourPhonon 1.3, with our own scripts for the force constants", "known_error": "In our test of r²SCAN near 300 K on 44 crystals that are bonded in three dimensions, it lay typically 13% above single crystals' measured values and 50% above polycrystals', and one in ten was off by a factor of 2."}, "notes": ["The conductivity is a mean over directions, for the perfect lattice as it is at 0 K, whether or not that survives to this temperature.", "The force constants were fitted to the forces in 58 randomly displaced supercells, with Born charges found by perturbation theory with r²SCAN.", "The strongest bonds set the cubic forces' share, which says little of a loosely held atom.", "The carriers' medians are weighted by the heat that each mode carries, and that of the free path needn't be the product of the other two. These medians follow whichever modes still carry the heat, so more scattering can raise them.", "The carriers' speed along a direction is only its part that way, and the figures that name no direction are of the mean.", "Branches are counted from the lowest at each wavevector.", "The phonons' mesh has 343 wavevectors, and a listed mode's share of the heat is that of all its equivalent wavevectors together. The modes nearest Γ also stand for the longer waves that the mesh misses, so their shares, and those of the lowest frequencies, depend on the mesh. The four-phonon rates are sampled at random, so the lifetime and share of a mode that is scattered mostly that way can be far off.", "Tunnelling between branches is in the conductivity, and is left out of the shares of the heat and of the medians.", "An element's sites are numbered in the order in which the structure lists them.", "Wavevectors q are in the reciprocal axes of the conventional cell.", "The remaining notes are on the crystal's structure and ground state.", "The gap of a halide in r²SCAN is typically 25 to 35% too narrow, by our tests."], "structure": {"origin_choice": 2, "cell": {"a": 7.226, "b": 7.237, "c": 6.257}, "sites": [["Rb", "2a", 0.25, 0.25, 0.4868], ["Rb", "2b", 0.25, 0.75, 0.4623], ["Al", "4c", 0, 0, 0], ["F", "4e", 0.25, 0.0404, 0.032], ["F", "4f", 0.5391, 0.25, -0.0232], ["F", "8g", 0.0239, -0.0125, 0.7205]], "relaxed_in": "r²SCAN", "starting_structure": "a measured one from the Crystallography Open Database"}, "values": {"conductivity_W_per_m_K": 3.0, "conductivity_by_axis_W_per_m_K": {"a": 3.9, "b": 4.0, "c": 1.1}, "isotopically_pure_conductivity_W_per_m_K": 3.0, "conductivity_in_100_nm_grains_W_per_m_K": 2.9, "conductivity_by_axis_within_one_100_nm_grain_W_per_m_K": {"a": 3.8, "b": 3.8, "c": 1.0}, "frequency_below_which_heat_is_carried_in_100_nm_grains_cm-1": {"50%": 294, "90%": 511}, "percent_of_heat_by_the_lowest_three_branches_in_100_nm_grains": 10, "lattice_thermal_diffusivity_mm2_per_s": 1.2, "isochoric_heat_capacity_MJ_per_m3_K": 2.47, "heat_carriers": {"median_free_path_nm": 2.5, "median_speed_km_per_s": 2.6, "median_lifetime_ps": 0.89, "percent_of_heat_capacity_that_carries_half_the_heat": 10}, "heat_carriers_along_the_best_direction": {"median_speed_km_per_s": 2.4, "median_lifetime_ps": 0.88, "percent_of_heat_capacity_that_carries_half_the_heat": 5.6}, "heat_carriers_along_the_worst_direction": {"median_speed_km_per_s": 1.7, "median_lifetime_ps": 1.5, "percent_of_heat_capacity_that_carries_half_the_heat": 1.4}, "frequency_below_which_heat_is_carried_cm-1": {"50%": 282, "90%": 509}, "percent_of_heat_by_frequency_cm-1": {"0 to 100": 26, "100 to 200": 15, "200 to 300": 12, "300 to 400": 25, "400 to 500": 10, "500 to 600": 7, "over 600": 4}, "percent_of_heat_by_branch": {"1": 4, "2": 5, "3": 2, "4": 4, "5": 1, "6": 1, "7 to 72": 82}, "modes_that_carry_the_most_heat": [{"branch": 2, "at": "q = (1/7, 0, 0)", "equivalent_wavevectors": 2, "frequency_cm-1": 20, "speed_km_per_s": 2.9, "lifetime_ps": 28, "percent_of_heat": 1.3}, {"branch": 2, "at": "q = (0, 1/7, 0)", "equivalent_wavevectors": 2, "frequency_cm-1": 20, "speed_km_per_s": 2.9, "lifetime_ps": 26, "percent_of_heat": 1.2}, {"branch": 4, "at": "q = (1/7, 1/7, 0)", "equivalent_wavevectors": 4, "frequency_cm-1": 45, "speed_km_per_s": 4.3, "lifetime_ps": 5.2, "percent_of_heat": 0.9}, {"branch": 1, "at": "q = (1/7, 1/7, 1/7)", "equivalent_wavevectors": 8, "frequency_cm-1": 34, "speed_km_per_s": 2.5, "lifetime_ps": 6.1, "percent_of_heat": 0.7}, {"branch": 2, "at": "q = (0, 1/7, 1/7)", "equivalent_wavevectors": 4, "frequency_cm-1": 31, "speed_km_per_s": 2.8, "lifetime_ps": 6.8, "percent_of_heat": 0.6}, {"branch": 4, "at": "q = (1/7, 0, 0)", "equivalent_wavevectors": 2, "frequency_cm-1": 38, "speed_km_per_s": 4.5, "lifetime_ps": 4.9, "percent_of_heat": 0.5}, {"branch": 1, "at": "q = (1/7, 0, 1/7)", "equivalent_wavevectors": 4, "frequency_cm-1": 28, "speed_km_per_s": 2.7, "lifetime_ps": 6.8, "percent_of_heat": 0.5}, {"branch": 4, "at": "q = (1/7, 0, 1/7)", "equivalent_wavevectors": 4, "frequency_cm-1": 47, "speed_km_per_s": 3.9, "lifetime_ps": 3.1, "percent_of_heat": 0.5}], "heat_capacity_weighted_anharmonic_linewidth_percent_of_frequency": 4.0, "cubic_forces_at_classical_thermal_displacements_percent_of_harmonic": 17, "four_phonon_percent_of_heat_carrying_phonons_scattering": 17, "tunnelling_percent_of_conductivity": 19}, "ground_state": {"method": "r²SCAN", "program": "dft", "energy_above_hull_meV_per_atom": 0, "magnetic_order": "none"}, "notes_on_the_results": {"notes": ["The conductivity would be 22% higher without four-phonon scattering, and 2% lower in the relaxation-time approximation.", "Our own correction for the longest sound waves, which phono3py's mesh samples poorly, gives 3% of the conductivity.", "The grains' walls are taken to scatter every phonon. The conductivity in grains includes 0.57 W/(m K) of tunnelling, which was calculated again with the walls' scattering added to the modes' widths. The values by axis within one grain include tunnelling.", "Tunnelling isn't calculated again for the mean values without four-phonon scattering and with one isotope of each element, but is held at 0.57 W/(m K).", "By the fitted force constants, the lowest optical mode at Γ is 30 cm⁻¹, with 56% of its kinetic energy on Rb (51% on Rb1) and 44% on F (24% on F3 and 16% on F2); and the lowest mode of the waves that double the cell, at q = (1/2, 0, 0), is 40 cm⁻¹, with 57% of its kinetic energy on Rb (36% on Rb1 and 22% on Rb2) and 43% on F (24% on F3 and 19% on F2). Under 40 cm⁻¹ the fit can be off by tens of cm⁻¹, and can hide a weak instability. A mode can be low because its atoms are heavy, so these shares needn't show which atom is held most loosely.", "A separate calculation of its harmonic spectrum, by frozen waves, found no imaginary mode at its own wavevectors."]}, "run_times": {"this_property": ["Drawing of randomly displaced supercells: 4 s on 4 vCPUs (AMD EPYC).", "r²SCAN single point, 21 runs: from 12 s (72 atoms, 4 k-points) to 2.0 min (120 atoms, 4 k-points) on 4 vCPUs, summing to 13 min.", "r²SCAN single point, 38 runs: from 6 s (96 atoms, 2 k-points) to 39 s (96 atoms, 4 k-points) on 16 vCPUs, summing to 9.2 min.", "r²SCAN single point, 3 runs (120 atoms, 4 k-points): 3 s each on one H100 GPU, summing to 9 s.", "r²SCAN DFPT permittivity and Born charges with their ground state (24 atoms, 36 k-points, further k-points of its own for the field's response): 4 s on one H100 GPU.", "phono3py and FourPhonon, phonon Boltzmann transport with three-phonon scattering and randomly sampled four-phonon processes, after a fit of force constants to given forces (24 atoms, 343 three-phonon q-points): 8.8 min on 16 vCPUs (Intel Xeon).", "Together these used 5.7 vCPU-hours and 13 s of an H100."]}}